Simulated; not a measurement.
{"formula": "RbNp2Br11", "space_group": "Ibam", "property": "orbital make-up of the electronic states", "method": {"name": "r²SCAN+U (U = 1 eV on Np), with Löwdin's projections of the states", "program": "dft", "known_error": "We haven't tested it with a U on an f shell, and without a U another choice of orbitals often changes a share by 10 to 60% of itself, and typically moves a centre by 0.1 eV, or by 0.3 for an early metal's d and 0.7 for a metal's p."}, "notes": ["The DFT code projects the states on free atoms' orbitals, made orthogonal by Löwdin's method, and our own script averages over energy, so counts and shares are approximate.", "A shell's centre is the mean energy of the middle 80% of its filled states, over all its element's atoms, and its marks are the means around their 10% and 90% points. Its count includes its share of the bonds, so a formally empty shell has one too.", "Energies are from the valence-band top, and states are counted down to −12 eV, or −17 for Rb 4p, Np 6d and Br 4p. A shell may have gaps between its marks, so its centre is a mean and needn't be a level. Weight in a distant band can pull a mark far out, and the centre too.", "The U lowers the filled states of the shell that it acts on and raises the empty ones, so these figures depend on its size.", "In reality the 5f states of Np are much changed by spin–orbit coupling and by correlation, which are left out, so their figures are only a rough guide.", "The shares of the highest filled and the lowest empty state are means over any states that are degenerate with them. Those within 0.3 eV can differ, since a flatter band nearby can outweigh that state.", "The rest of the states lies in shells that aren't named, such as most elements' outer s, or in no orbital, as between the atoms. Most metals' empty p shells aren't projected on, so their neighbours' counts and shares take in part of that weight.", "The d shell of Np is wide enough to take in part of the neighbours' states, so its weight in the filled states can be too high.", "These states are calculated without spin–orbit coupling, which would split Br 4p and Rb 4p.", "The remaining notes are on the crystal's structure and ground state.", "The ground state's moments on neptunium are the spins alone, without the orbital moments that spin–orbit coupling brings. The real moments on neptunium, and their order, may be quite different, or they may vanish.", "r²SCAN+U can choose the wrong magnetic order, or give one to a crystal that really has none."], "caution": "The crystal's structure or ground state is in some doubt; see the notes after the results.", "structure": {"cell": {"a": 12.946, "b": 13.187, "c": 14.393}, "sites": [["Rb", "4a", 0, 0, 0.25], ["Np", "8j", 0.1516, 0.3402, 0], ["Br", "4d", 0.5, 0, 0], ["Br", "8j", 0.212, 0.693, 0], ["Br", "16k", 0.0429, 0.2413, 0.1301], ["Br", "16k", 0.2441, 0.0597, 0.3684]], "relaxed_in": "r²SCAN+U (U = 1 eV on Np)", "starting_structure": "a calculated one from the Alexandria database"}, "values": {"filled_shells": {"Rb 4p": {"electrons_per_atom": 6.0, "centre_eV": -9.81, "lower_mark_eV": -9.8, "upper_mark_eV": -9.8}, "Np 6d": {"electrons_per_atom": 2.4, "centre_eV": null, "lower_mark_eV": null, "upper_mark_eV": -1.5}, "Np 5f": {"electrons_per_atom": 3.8, "centre_eV": -1.37, "lower_mark_eV": -2.0, "upper_mark_eV": -0.5}, "Br 4p": {"electrons_per_atom": 5.2, "centre_eV": -1.37, "lower_mark_eV": -2.6, "upper_mark_eV": -0.4}}, "shares_within_0.3_eV_of_the_valence_band_top_percent": {"Br 4p": 90, "Np 5f": 9}, "shares_within_0.3_eV_of_the_conduction_band_bottom_percent": {"Np 5f": 54, "Br 4p": 43, "Np 6d": 1, "the rest": 2}, "shares_of_the_highest_filled_state_percent": {"Br 4p": 88, "Np 5f": 12}, "shares_of_the_lowest_empty_state_percent": {"Np 5f": 49, "Br 4p": 48, "Np 6d": 1, "the rest": 3}}, "ground_state": {"method": "r²SCAN+U", "program": "dft", "energy_above_hull_meV_per_atom": 121, "magnetic_order": "antiferromagnetic"}, "notes_on_the_results": {"notes": ["Part of Np 6d lies far down, among the s bands, which pull its lower mark down to −13.8 eV, and can pull its centre too, which comes out at −3.86 eV, so neither is given as a value.", "The highest energy at which Rb 4p holds most of the states is −9.79 eV, and the next band begins 6.50 eV above that.", "The remaining notes are on the crystal's structure and ground state.", "The electrons with a U may settle in several states, and this is the lowest that a search found in this cell."]}, "run_times": {"this_property": ["r²SCAN+U single point with density of states (28 atoms, 4×4×4 k-mesh, 6×6×6 k-mesh for the density of states, spin-polarised): 11 min on 16 vCPUs (Intel Xeon)."]}}